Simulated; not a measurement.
{"case": "S in place of Ge or Si at the interface of SiO₂ on Si₀.₇₅Ge₀.₂₅(001)", "method": "The results below are calculated by density functional theory, and not measured. Each follows the name of its functional. The learned potential PET-MAD relaxed 351 starting structures. From its lowest, undistorted sites, forms found in other regions and displacements of the best, r²SCAN in our DFT code (PAW, 500 eV, Gaussian smearing of 0.1 eV) relaxed 47 to 0.02 eV/Å on a shifted 3×3 k-mesh, and gave the listed sites' values on 5×5. The slab has a dipole correction. Its two ends are held, at the distance that PET-MAD's relaxation or else the clean cell gave, unless r²SCAN's stress across it was over 0.3 GPa and so reset that. HSE06, also in our DFT code, ran on the whole cell at r²SCAN's structures. Its value is its difference from r²SCAN on 3×3, added to r²SCAN's. Taking that on 2×2 instead moves the energies and shifts that are given by up to 0.01 eV. For the lower density, only each region's lowest site, and any undistorted rival of a distorted one, were relaxed again by r²SCAN in a wider cell, with spin where they had it and values on 3×3. The meshes leave a change of under about 0.03 eV between the densities unresolved. A site has spin only where a moment is given. Nothing has spin–orbit coupling.", "check_against_measurements": "This method failed its check against measurements: at Si/SiO₂, r²SCAN missed six segregation energies from silicon's interior by 0.46 eV (root mean square), binding all five donors and acceptors 0.4 to 0.5 eV too weakly, and HSE06 did no better. Four energies that involve the oxide's interior put the dopant 2.5 to 4.6 eV too high there, and five potential steps missed measured changes in the band offset, mostly at unknown densities of dopant, by 1.06 eV, against 0.64 eV for guessing no change. No measurement tested the offsets themselves, which site is lowest, or any interface but SiO₂ on Si and on SiC.", "numerical_checks": "In 13 cases at insulators, r²SCAN single points in VASP came within 0.06 eV of our DFT code's for one segregation energy each and any shift, and a finer k-mesh moved those by up to 0.03 eV. A longer search found one lower site for that energy, of N by 0.18 eV, and a form of Se in Si that only a dense sheet can take.", "limits": "This is one ordered interface at 0 K, with one dopant atom in each cell. It has no steps, dislocations, vacancies, clusters or second phases, which can dominate a real sample, and nothing tests whether so much of the dopant would dissolve.", "interface": "Calculated figures here are r²SCAN's, unless another method is named. The slab has 29 Å of Si₀.₇₅Ge₀.₂₅(001), at r²SCAN's lattice constant (a = 5.495 Å), under 17 Å of SiO₂. The Si₀.₇₅Ge₀.₂₅ is an ordered stand-in for the random alloy, in which every atom has one Ge and three Si neighbours. Its planes come in pairs, alternately of pure Si and half Ge, and it ends in one plane of pure Si, so no Ge bonds to O. The oxide is one small network of SiO₄ tetrahedra, of about 2.2 g/cm³ on average, which stands in for the glass but repeats with the cell. The middle of its widest cage is about 3.0 Å from the nearest atom. No bond dangles, and hydrogen closes both outer faces. The cell has four Si atoms that bond both to O and to the semiconductor, with which they are counted. They lie in one plane, and each has two O neighbours. Two O atoms each bridge two of them. It is from 144 networks that were annealed by switching bonds under a model of springs. Of the denser ones, the learned potential PET-MAD picked and annealed four of low energy, and r²SCAN's energies chose among those. A real interface has many local structures, and this is only one. It was relaxed in r²SCAN with its top free, and its outer atoms at both ends are held from then on. Two dozen coolings of 3 ps with PET-MAD, which began at 700 to 1900 K, all returned to it.", "definitions": "The segregation energy is that of the cell with S on the lowest site found at the interface, less that with it on the lowest found in one side's interior, both in place of Ge or Si. It is negative where the dopant prefers the interface, which reaches from about 3.9 Å under the boundary to 2.7 Å over it. The boundary is the height at which Si₀.₇₅Ge₀.₂₅, below, meets SiO₂. The energies in sites count from that lowest site at the interface. Every cell is neutral and has one dopant, so in an interior too the dopants form a sheet. Its carriers can pass to the other side, 1 to 2 nm away, so that reference isn't a bulk crystal's at a set Fermi level. The shift, or potential step, is the rise that the dopant gives to the bands of SiO₂ against those of Si₀.₇₅Ge₀.₂₅, from the electrostatic potential at each side's deep atoms. S was also tried in place of O or as an interstitial, with DFT only where the potential put that near the lowest. Sites that replace different atoms are compared at the chemical potentials that the crystals Si, Ge and SiO₂ set, which is the oxygen-poor limit, with silica or germania in the quartz form.", "warnings": ["Some of these results are doubtful; see the notes after them."], "dopant_density_in_1e14_per_cm2": 1.66, "segregation_energy_eV": {"from the interior of Si₀.₇₅Ge₀.₂₅": {"r2SCAN": null, "HSE06": null}, "from the interior of SiO₂": {"r2SCAN": null, "HSE06": null}}, "potential_step_eV": {"r2SCAN": null, "HSE06": null}, "lowest_site_at_the_interface": {"relaxed_in": "r2SCAN", "place": "the second atomic layer of Si₀.₇₅Ge₀.₂₅", "sort": "in place of Si", "height_over_the_boundary_A": -1.7, "neighbours": "2 Si at 2.17 to 2.18 Å", "replaces_atom": 6, "an_atom_beside_it_bonds_to_one_beside_its_copy_in_the_next_cell": true, "largest_move_of_another_atom_A": 0.8}, "partition_energy_eV": {"inside SiO₂ less inside Si₀.₇₅Ge₀.₂₅": {"r2SCAN": null, "HSE06": null}}, "at_a_lower_density_in_r2SCAN": {"dopant_density_in_1e14_per_cm2": 0.83, "segregation_energy_eV": {"from the interior of Si₀.₇₅Ge₀.₂₅": -0.43, "from the interior of SiO₂": null}, "potential_step_eV": -0.31, "neighbours_at_the_interface": "3 Si at 2.23 to 2.29 Å"}, "over_all_sorts_of_site_in_r2SCAN": {"lowest_sort": {"at the interface": "in place of O", "inside Si₀.₇₅Ge₀.₂₅": "in place of Ge"}, "segregation_energy_eV": {"from the interior of Si₀.₇₅Ge₀.₂₅": -2.48}, "potential_step_eV": 0.0}, "sites": [{"relaxed_in": "r2SCAN", "place": "the interior of Si₀.₇₅Ge₀.₂₅", "sort": "in place of Ge", "height_over_the_boundary_A": -12.8, "neighbours": "3 Si at 2.39 to 2.43 Å and 1 Ge at 2.70 Å", "replaces_atom": 37, "counts_as_the_interface": false, "energy_eV": {"r2SCAN": 0.96, "HSE06": 1.12}}, {"relaxed_in": "r2SCAN", "place": "the interior of Si₀.₇₅Ge₀.₂₅", "sort": "in place of Si", "height_over_the_boundary_A": -11.4, "neighbours": "3 Si at 2.39 to 2.45 Å and 1 Ge at 2.71 Å", "replaces_atom": 33, "counts_as_the_interface": false, "energy_eV": {"r2SCAN": 1.06}, "raises_the_upper_ends_levels_against_the_lowers_by_eV": {"r2SCAN": -0.1}}, {"relaxed_in": "r2SCAN", "place": "the third atomic layer of Si₀.₇₅Ge₀.₂₅", "sort": "in place of Si", "height_over_the_boundary_A": -3.5, "neighbours": "2 Si at 2.21 to 2.22 Å", "replaces_atom": 12, "an_atom_beside_it_bonds_to_one_beside_its_copy_in_the_next_cell": true, "largest_move_of_another_atom_A": 0.9, "counts_as_the_interface": true, "energy_eV": {"r2SCAN": 0.22}, "potential_step_eV": {"r2SCAN": null}}, {"relaxed_in": "r2SCAN", "place": "the third atomic layer of Si₀.₇₅Ge₀.₂₅", "sort": "in place of Ge", "height_over_the_boundary_A": -3.5, "neighbours": "2 Si at 2.22 to 2.23 Å", "replaces_atom": 11, "an_atom_beside_it_bonds_to_one_beside_its_copy_in_the_next_cell": true, "largest_move_of_another_atom_A": 0.8, "counts_as_the_interface": true, "energy_eV": {"r2SCAN": 0.1}, "potential_step_eV": {"r2SCAN": null}}, {"relaxed_in": "r2SCAN", "place": "the second atomic layer of Si₀.₇₅Ge₀.₂₅", "sort": "in place of Si", "height_over_the_boundary_A": -1.7, "neighbours": "2 Si at 2.17 to 2.18 Å", "replaces_atom": 6, "an_atom_beside_it_bonds_to_one_beside_its_copy_in_the_next_cell": true, "largest_move_of_another_atom_A": 0.8, "counts_as_the_interface": true, "energy_eV": {"r2SCAN": 0.0, "HSE06": 0.0}, "potential_step_eV": {"r2SCAN": null, "HSE06": null}}, {"relaxed_in": "r2SCAN", "place": "the second atomic layer of Si₀.₇₅Ge₀.₂₅", "sort": "in place of Si", "height_over_the_boundary_A": -1.6, "neighbours": "2 Si at 2.17 to 2.18 Å", "replaces_atom": 8, "an_atom_beside_it_bonds_to_one_beside_its_copy_in_the_next_cell": true, "largest_move_of_another_atom_A": 0.8, "counts_as_the_interface": true, "energy_eV": {"r2SCAN": 0.03, "HSE06": 0.03}, "potential_step_eV": {"r2SCAN": null, "HSE06": null}}, {"relaxed_in": "r2SCAN", "place": "the first atomic layer of Si₀.₇₅Ge₀.₂₅", "sort": "in place of Si", "height_over_the_boundary_A": -0.4, "neighbours": "1 O at 1.64 Å, 1 Si at 2.27 Å and 1 Ge at 2.58 Å", "replaces_atom": 3, "moved_off_that_site_A": 1.1, "largest_move_of_another_atom_A": 0.7, "counts_as_the_interface": true, "energy_eV": {"r2SCAN": 3.85}, "potential_step_eV": {"r2SCAN": -0.05}}, {"relaxed_in": "r2SCAN", "place": "the interface", "sort": "in place of O", "height_over_the_boundary_A": 1.0, "neighbours": "2 Si at 2.11 to 2.14 Å", "replaces_atom": 142, "moved_off_that_site_A": 0.7, "counts_as_the_interface": true, "energy_eV": {"r2SCAN": -1.53, "HSE06": -1.49}, "potential_step_eV": {"r2SCAN": 0.0, "HSE06": 0.0}}, {"relaxed_in": "r2SCAN", "place": "the interface", "sort": "in place of O", "height_over_the_boundary_A": 1.2, "neighbours": "2 Si at 2.11 to 2.13 Å", "replaces_atom": 158, "moved_off_that_site_A": 0.6, "counts_as_the_interface": true, "energy_eV": {"r2SCAN": -1.5}, "potential_step_eV": {"r2SCAN": 0.01}}, {"relaxed_in": "r2SCAN", "place": "the interior of SiO₂", "sort": "in place of O", "height_over_the_boundary_A": 8.8, "neighbours": "2 Si at 2.11 to 2.12 Å", "replaces_atom": 146, "moved_off_that_site_A": 0.9, "counts_as_the_interface": false, "energy_eV": {"r2SCAN": -1.38}}, {"relaxed_in": "r2SCAN", "place": "the interior of SiO₂", "sort": "in place of O", "height_over_the_boundary_A": 9.2, "neighbours": "2 Si at 2.11 to 2.12 Å", "replaces_atom": 130, "moved_off_that_site_A": 0.9, "counts_as_the_interface": false, "energy_eV": {"r2SCAN": -1.41}}, {"relaxed_in": "r2SCAN", "place": "the interior of SiO₂", "sort": "in place of Si", "height_over_the_boundary_A": 10.3, "neighbours": "4 O at 1.58 to 1.83 Å", "replaces_atom": 100, "largest_move_of_another_atom_A": 1.1, "counts_as_the_interface": false, "energy_eV": {"r2SCAN": 8.08, "HSE06": 7.94}, "raises_the_upper_ends_levels_against_the_lowers_by_eV": {"r2SCAN": 0.39}}], "change_in_an_electrons_potential_energy": {"about": "In r²SCAN, with the dopant on that lowest site: the median over the other atoms in slices of 4 Å, against the deep atoms of Si₀.₇₅Ge₀.₂₅.", "height_over_the_boundary_A": [-29, -27, -22, -18, -14, -10, -6, -2, 2, 6, 10, 14, 17], "eV": [0.0, 0.0, 0.0, 0.0, 0.0, 0.0, -0.07, -0.3, -0.36, -0.36, -0.35, -0.35, -0.35]}, "why_null": ["For r²SCAN's segregation energy from Si₀.₇₅Ge₀.₂₅, HSE06's segregation energy from Si₀.₇₅Ge₀.₂₅, r²SCAN's shift, HSE06's shift and a shift in sites: a site's form may exist only in a dense sheet, and no wider cell bore it out.", "For r²SCAN's segregation energy from SiO₂, HSE06's segregation energy from SiO₂, r²SCAN's partition energy, HSE06's partition energy and the lower density's energy from SiO₂: such values for the interior of SiO₂ missed measurements by 2.5 eV or more, so the calculated energies in the oxide are given only in sites."], "structures": {"about": "Cartesian positions in Å, both relaxed in r²SCAN. The doped one has the lowest site at the interface, and began from PET-MAD's relaxed structure. Atoms count from 1.", "cell": [[7.7711, 0.0, 0.0], [0.0, 7.7711, 0.0], [0.0, 0.0, 60.6034]], "boundary_z": 36.75, "held_atoms": [81, 82, 83, 84, 85, 86, 87, 88, 89, 90, 91, 92, 93, 94, 95, 96, 97, 98, 105, 108, 119, 120, 121, 122, 143, 144, 148, 149, 162], "clean": ["Si 6.078 1.898 36.127", "Si 5.504 5.897 36.236", "Si 1.533 2.021 36.239", "Si 2.359 5.740 36.272", "Ge 5.836 3.930 34.938", "Si 5.748 7.756 34.843", "Ge 1.997 7.765 35.046", "Si 1.937 3.900 34.893", "Ge 3.876 3.869 33.500", "Si 3.837 0.013 33.499", "Ge 0.017 7.734 33.572", "Si 0.004 3.924 33.527", "Si 3.872 1.922 32.124", "Si 3.852 5.846 32.146", "Si 0.005 1.953 32.203", "Si 7.770 5.821 32.138", "Si 5.842 1.911 30.825", "Si 5.811 5.859 30.816", "Si 1.918 1.970 30.807", "Si 1.929 5.806 30.785", "Ge 5.847 3.883 29.454", "Si 5.804 0.002 29.433", "Ge 1.953 0.007 29.431", "Si 1.906 3.882 29.422", "Ge 3.862 3.880 28.041", "Si 3.898 0.006 28.034", "Ge 7.741 7.770 28.027", "Si 0.003 3.886 28.028", "Si 3.880 1.925 26.657", "Si 3.880 5.846 26.668", "Si 7.759 1.962 26.656", "Si 7.761 5.809 26.655", "Si 5.819 1.923 25.308", "Si 5.818 5.848 25.312", "Si 1.935 1.964 25.314", "Si 1.938 5.807 25.317", "Ge 5.842 3.887 23.938", "Si 5.800 -0.001 23.937", "Ge 1.959 -0.001 23.943", "Si 1.917 3.886 23.939", "Ge 3.857 3.885 22.535", "Si 3.897 0.000 22.536", "Ge 7.744 7.770 22.538", "Si 0.013 3.886 22.538", "Si 3.879 1.923 21.163", "Si 3.879 5.848 21.163", "Si 7.766 1.962 21.165", "Si 7.766 5.809 21.164", "Si 5.823 1.923 19.818", "Si 5.823 5.847 19.818", "Si 1.937 1.962 19.817", "Si 1.937 5.809 19.816", "Ge 5.845 3.885 18.445", "Si 5.805 0.000 18.445", "Ge 1.959 0.000 18.444", "Si 1.919 3.885 18.444", "Ge 3.860 3.885 17.041", "Si 3.902 0.000 17.043", "Ge 7.745 0.000 17.041", "Si 0.016 3.885 17.043", "Si 3.882 1.923 15.669", "Si 3.882 5.848 15.670", "Si 7.768 1.963 15.669", "Si 7.768 5.808 15.669", "Si 5.825 1.925 14.323", "Si 5.825 5.846 14.323", "Si 1.940 1.960 14.323", "Si 1.940 5.811 14.323", "Ge 5.845 3.886 12.947", "Si 5.808 0.000 12.954", "Ge 1.960 0.000 12.947", "Si 1.923 3.885 12.955", "Ge 3.858 3.886 11.545", "Si 3.908 0.000 11.554", "Ge 7.743 0.000 11.545", "Si 0.022 3.886 11.554", "Si 3.885 1.919 10.178", "Si 3.885 5.852 10.178", "Si 7.771 1.967 10.179", "Si 7.771 5.805 10.179", "Si 5.828 1.943 8.837", "Si 5.828 5.828 8.837", "Si 1.943 1.943 8.837", "Si 1.943 5.828 8.837", "Ge 5.828 3.886 7.463", "Si 5.828 0.000 7.463", "Ge 1.943 0.000 7.463", "Si 1.943 3.886 7.463", "H 4.639 3.886 6.500", "H 7.017 3.886 6.500", "H 6.982 0.000 6.528", "H 4.674 0.000 6.528", "H 3.132 0.000 6.500", "H 0.754 0.000 6.500", "H 0.789 3.886 6.528", "H 3.097 3.886 6.528", "Si 1.679 1.050 52.481", "Si 4.828 1.709 52.430", "Si 5.708 2.618 49.634", "Si 2.192 5.309 46.961", "Si 3.246 2.500 47.759", "Si 3.583 0.050 45.852", "Si 0.408 5.369 44.372", "Si 7.330 2.585 43.674", "Si 5.673 6.697 53.103", "Si 6.471 5.452 39.114", "Si 0.848 1.687 49.644", "Si 0.660 5.864 52.518", "Si 1.592 6.128 39.198", "Si 4.865 2.544 41.708", "Si 6.780 0.115 45.520", "Si 2.473 6.893 43.010", "Si 6.314 5.527 50.450", "Si 2.009 1.757 41.981", "Si 6.105 2.251 39.030", "Si 1.358 1.457 39.128", "Si 4.096 5.524 40.944", "Si 0.080 6.860 48.335", "H 1.034 1.482 53.723", "H 5.145 3.003 53.045", "H 1.519 4.835 53.103", "H 4.683 6.057 53.972", "O 3.940 5.775 36.702", "O 4.717 2.308 48.401", "O 1.003 2.541 42.951", "O 2.837 7.581 44.433", "O 5.131 1.861 40.260", "O 1.892 7.709 39.144", "O 7.511 1.467 39.168", "O 3.085 1.431 46.548", "O 4.602 4.114 41.515", "O 1.657 0.186 42.106", "O 6.360 3.845 39.051", "O 3.552 1.943 42.427", "O 3.183 6.577 46.803", "O 2.723 5.399 40.089", "O 7.180 4.125 44.143", "O 6.387 6.038 37.602", "O 1.572 5.553 37.682", "O 1.473 5.628 43.175", "O 5.177 0.104 45.642", "O 5.400 1.847 37.623", "O 7.171 6.200 53.504", "O 1.528 7.214 52.289", "O 1.319 5.033 45.647", "O 7.261 1.541 44.912", "O 7.687 1.903 36.373", "O 5.601 0.539 53.247", "O 3.244 1.429 52.516", "O 1.869 2.241 40.446", "O 3.824 6.472 42.227", "O 2.107 2.334 48.888", "O 0.114 5.846 39.786", "O 5.560 4.151 50.108", "O 0.990 1.846 51.244", "O 6.501 6.344 49.065", "O 0.839 0.116 49.308", "O 1.996 2.160 37.808", "O 0.016 5.309 51.121", "O 6.138 2.252 42.645", "O 7.269 6.691 44.551", "O 5.406 6.317 51.535", "O 7.231 2.360 49.160", "O 7.463 7.628 46.965", "O 3.104 4.016 47.231", "O 1.102 5.622 48.117", "O 5.280 6.094 40.001", "O 5.322 1.673 50.885"], "doped": ["Si 6.087 1.818 36.130", "Si 5.508 5.907 36.254", "Si 1.529 2.046 36.234", "Si 2.380 5.708 36.277", "Ge 5.819 3.902 34.860", "S 5.718 7.724 35.075", "Ge 2.066 7.776 35.177", "Si 1.930 3.906 34.847", "Ge 3.850 3.872 33.424", "Si 3.123 0.018 33.046", "Ge 0.700 7.772 33.126", "Si 0.006 3.938 33.461", "Si 3.826 1.971 31.984", "Si 3.799 5.807 32.008", "Si 0.043 2.028 32.055", "Si 7.792 5.792 32.011", "Si 5.833 1.917 30.738", "Si 5.798 5.878 30.733", "Si 1.915 2.063 30.605", "Si 1.911 5.732 30.596", "Ge 5.841 3.896 29.353", "Si 5.796 0.013 29.329", "Ge 1.942 0.014 29.335", "Si 1.899 3.895 29.159", "Ge 3.895 3.893 27.870", "Si 3.887 0.015 27.923", "Ge 7.734 7.779 27.914", "Si -0.042 3.896 27.857", "Si 3.886 1.921 26.521", "Si 3.888 5.871 26.527", "Si 7.735 1.958 26.516", "Si 7.738 5.832 26.514", "Si 5.810 1.914 25.156", "Si 5.810 5.875 25.158", "Si 1.927 1.970 25.190", "Si 1.931 5.819 25.191", "Ge 5.835 3.895 23.806", "Si 5.794 0.008 23.772", "Ge 1.952 0.008 23.811", "Si 1.911 3.894 23.813", "Ge 3.849 3.893 22.403", "Si 3.883 0.007 22.390", "Ge 7.746 7.778 22.392", "Si 0.009 3.894 22.406", "Si 3.870 1.934 21.023", "Si 3.870 5.851 21.024", "Si 7.764 1.972 21.026", "Si 7.764 5.813 21.025", "Si 5.818 1.931 19.682", "Si 5.818 5.852 19.682", "Si 1.932 1.972 19.675", "Si 1.932 5.812 19.674", "Ge 5.841 3.891 18.307", "Si 5.801 0.006 18.309", "Ge 1.955 0.006 18.306", "Si 1.914 3.891 18.299", "Ge 3.857 3.890 16.900", "Si 3.898 0.005 16.906", "Ge 7.740 0.004 16.903", "Si 0.010 3.890 16.902", "Si 3.880 1.926 15.530", "Si 3.880 5.853 15.530", "Si 7.764 1.966 15.529", "Si 7.764 5.813 15.529", "Si 5.823 1.928 14.182", "Si 5.823 5.850 14.182", "Si 1.937 1.963 14.184", "Si 1.937 5.814 14.184", "Ge 5.844 3.888 12.807", "Si 5.807 0.003 12.813", "Ge 1.958 0.003 12.807", "Si 1.921 3.888 12.815", "Ge 3.856 3.887 11.405", "Si 3.906 0.002 11.413", "Ge 7.742 0.002 11.404", "Si 0.021 3.887 11.414", "Si 3.885 1.921 10.038", "Si 3.885 5.853 10.038", "Si 7.771 1.968 10.037", "Si 7.771 5.806 10.037", "Si 5.828 1.943 8.695", "Si 5.828 5.828 8.695", "Si 1.943 1.943 8.695", "Si 1.943 5.828 8.695", "Ge 5.828 3.886 7.321", "Si 5.828 0.000 7.321", "Ge 1.943 0.000 7.321", "Si 1.943 3.886 7.321", "H 4.639 3.886 6.359", "H 7.017 3.886 6.359", "H 6.982 0.000 6.387", "H 4.674 0.000 6.387", "H 3.132 0.000 6.359", "H 0.754 0.000 6.359", "H 0.789 3.886 6.387", "H 3.097 3.886 6.387", "Si 1.679 1.050 52.481", "Si 4.828 1.709 52.430", "Si 5.708 2.618 49.633", "Si 2.187 5.301 46.962", "Si 3.247 2.494 47.758", "Si 3.582 0.041 45.852", "Si 0.407 5.357 44.369", "Si 7.331 2.570 43.665", "Si 5.673 6.697 53.103", "Si 6.473 5.439 39.110", "Si 0.848 1.685 49.643", "Si 0.660 5.864 52.518", "Si 1.595 6.113 39.187", "Si 4.863 2.532 41.700", "Si 6.779 0.102 45.514", "Si 2.480 6.879 43.012", "Si 6.314 5.526 50.450", "Si 2.013 1.737 41.975", "Si 6.097 2.237 39.019", "Si 1.353 1.455 39.115", "Si 4.104 5.519 40.948", "Si 0.080 6.855 48.334", "H 1.034 1.482 53.723", "H 5.145 3.003 53.045", "H 1.519 4.835 53.103", "H 4.683 6.057 53.972", "O 3.965 5.705 36.719", "O 4.719 2.305 48.400", "O 1.005 2.519 42.946", "O 2.834 7.576 44.433", "O 5.120 1.853 40.248", "O 1.872 7.699 39.101", "O 7.506 1.465 39.171", "O 3.085 1.422 46.549", "O 4.602 4.102 41.510", "O 1.667 0.164 42.097", "O 6.333 3.835 39.015", "O 3.554 1.930 42.424", "O 3.179 6.568 46.801", "O 2.728 5.413 40.098", "O 7.182 4.111 44.131", "O 6.398 6.047 37.604", "O 1.592 5.501 37.687", "O 1.481 5.613 43.179", "O 5.176 0.090 45.644", "O 5.402 1.795 37.614", "O 7.171 6.200 53.504", "O 1.528 7.214 52.289", "O 1.305 5.025 45.653", "O 7.255 1.529 44.905", "O 7.677 1.939 36.360", "O 5.601 0.539 53.247", "O 3.244 1.429 52.516", "O 1.874 2.219 40.441", "O 3.839 6.459 42.240", "O 2.110 2.329 48.890", "O 0.120 5.815 39.780", "O 5.560 4.150 50.108", "O 0.989 1.844 51.244", "O 6.499 6.342 49.063", "O 0.836 0.114 49.304", "O 1.974 2.197 37.811", "O 0.015 5.309 51.121", "O 6.143 2.239 42.629", "O 7.265 6.679 44.541", "O 5.406 6.317 51.535", "O 7.232 2.360 49.159", "O 7.468 7.615 46.956", "O 3.101 4.008 47.227", "O 1.103 5.616 48.124", "O 5.290 6.085 40.006", "O 5.323 1.672 50.884"]}, "notes_on_the_results": {"warnings": ["At the interface r²SCAN puts S 1.53 eV lower in place of O, so the main values aren't those of its lowest site.", "On one or more of the main sites, an atom beside S bonds to one beside its copy in the next cell. A lone dopant may not be able to take that form, so any values at the lower density are the better guide.", "A form of the main sites' sort that r²SCAN puts up to 0.4 eV lower was set aside, in which an atom beside S bonds to one beside its copy in the next cell. Where such forms were tried in a wider cell of bulk-like Si, they didn't survive."]}, "run_times": ["r²SCAN relaxation in our DFT code, 76 runs (168 to 336 atoms): 110 to 1,001 s each on 16 vCPUs (AMD EPYC).", "search of the dopant's sites with the learned potential PET-MAD (168 atoms): 868 s on 16 vCPUs (AMD EPYC).", "r²SCAN single point in our DFT code, 31 runs (2 to 336 atoms): 8 to 671 s each on 16 vCPUs (AMD EPYC).", "HSE06 single point in our DFT code, 6 runs (168 atoms): 158 to 253 s each on 32 vCPUs (AMD EPYC).", "HSE06 single point in our DFT code, 9 runs (2 to 168 atoms): 9 to 164 s each on 16 vCPUs (AMD EPYC).", "r²SCAN single point in our DFT code, 3 runs (336 atoms): 263 to 296 s each on 32 vCPUs (AMD EPYC).", "r²SCAN band edges of a bulk crystal in our DFT code, 2 runs (8 atoms): 6 to 10 s each on 16 vCPUs (AMD EPYC).", "HSE06 band edges of a bulk crystal in our DFT code (8 atoms): 12 s on 16 vCPUs (AMD EPYC)."]}